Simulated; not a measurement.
{"formula": "TmRe2", "space_group": "P6_3/mmc", "property": "optical response and colour of a metal", "method": {"name": "r²SCAN", "program": "our DFT code", "known_error": "In our tests on 21 metals, its reflectance near 633 nm missed the measured one by 4 percentage points in the median, but by 19 to 28 in copper, TiN and AuAl₂, and in an earlier test by 38 in VN."}, "notes": ["The spectrum is that of independent particles, without local fields or spin–orbit coupling. The free electrons' damping isn't calculated, but taken as 0.1 eV. The transitions between bands are smeared by 0.1 eV, and their lifetimes, which would smooth peaks and dips, are left out.", "A reflectance is a flat surface's at normal incidence, and the colour is that of its mirror reflection in daylight. They and ε are means over polarisations. The film is free-standing and has that mean ε, and the sunlight is AM1.5G. The sphere is far smaller than the wavelength, and a value for a range is a mean over photon energy.", "The lowest plasmon is taken as the first energy at which ε₁ rises through zero with an ε₂ under 2, or under 5 if that zero is sharp. The strongest peak of energy loss can lie far higher. Over 8 eV ε₁ often grazes zero, so the plasmon can be many eV wide, and another zero could have counted. Its energy hasn't been tested against measurement.", "The remaining notes are on the crystal's structure and ground state.", "The ground state's values with spin–orbit coupling are our DFT code's without it, plus the changes that VASP finds in r²SCAN, since our DFT code can't add it with our PAW files that hold 4f electrons in the core."], "structure": {"cell": {"a": 5.36, "c": 8.731}, "sites": [["Tm", "4f", "1/3", "2/3", 0.0618], ["Re", "2a", 0, 0, 0], ["Re", "6h", 0.8289, 0.6578, 0.25]], "relaxed_in": "r²SCAN", "starting_structure": "a calculated one from the Materials Project"}, "values": {"unscreened_plasma_energy_of_free_electrons_eV": 4.18, "least_unscreened_plasma_energy_over_polarisations_eV": 3.95, "polarisation_of_plasmon_and_onset": "along c", "lowest_plasmon_eV": 17.33, "interband_onset_eV": null, "reflectance_percent": {"450 nm": 56, "550 nm": 61, "633 nm": 66, "650 nm": 66}, "permittivity_at_633_nm": {"ε1": -7.0, "ε2": 31}, "interband_ε2": {"0.5 eV": 66, "0.75 eV": 63, "1 eV": 48, "1.25 eV": 46, "1.5 eV": 42, "2 eV": 30, "3 eV": 17, "5 eV": 10}, "plasmonic_quality_−ε1/ε2_at_633_nm": 0.22, "colour_CIELAB": {"L*": 83, "a*": 2, "b*": 6, "C*": 6}, "sunlight_absorbed_by_an_opaque_piece_percent": 36, "daylight_through_a_10_nm_film_percent": 17, "width_of_hyperbolic_range_eV": 0.0, "absorption_of_a_small_sphere_in_water_um2_per_um3": {"400 to 700 nm": 13, "700 to 1350 nm": 3.4}, "mean_interband_ε2_from_800_to_2500_nm": 53}, "ground_state": {"method": "r²SCAN", "program": "our DFT code", "energy_above_hull_meV_per_atom": 0, "magnetic_order_without_4f_moments": "none"}, "notes_on_the_results": {"notes": ["Our DFT code found the electrons' ground state again for the spectrum, with its own PAW datasets, at the structure that an earlier build had relaxed. The spectrum's ε₁ includes, at each photon energy, the part from the empty bands above those that are summed, and from the atoms' cores where their datasets allow that.", "The free electrons' plasma energy is 4.18 eV (4.0 across c and 4.6 along c). The plasmon is given for light polarised along c, where the crystal conducts best. That polarisation's ε₁ first rises through zero at 0.97 eV, but with an ε₂ of 50 that is too damped to count as a plasmon. The lowest zero that is sharp, or has little loss, is the plasmon at 17.33 eV.", "For light polarised along c, the ε₂ of the transitions between bands is already over 1 at 0.3 eV, the lowest energy that is looked at, so no onset is given. A clear window, in which it stays under 1 just above the plasmon, is looked for only where the plasmon lies under 5 eV.", "At 633 nm, depending on the polarisation, it reflects 64% across c and 70% along c, a contrast of 7 points by the unrounded values.", "The absorption of a small sphere of it in water has no strong, clear peak between 0.5 and 5 eV, but rises to 51 μm² per μm³ by 5 eV. The sphere's plasmon needs ε₁ near −3.5 and a small ε₂.", "From 4.06 eV to 4.64 eV, ε₁ is negative for one polarisation and positive for another, and that is the widest of several such stretches. But to count as hyperbolic it has to be larger in size than ε₂ in both, and no such range is 0.05 eV wide. Within that stretch it comes nearest at 4.28 eV, where ε is −2.5 + 12i across c and 1.6 + 10i along c.", "The 4f electrons of Tm are held in the core, so their absorption is missing.", "ε₁ only grazes zero at the plasmon of 17.33 eV, so a small change in ε₁ would remove that crossing. At energies just above the plasmon it stays under 0.04, and it turns negative again at 17.66 eV. Its widest positive stretch after that is from 20.81 eV to the spectrum's end, at 24.00 eV.", "The remaining notes are on the crystal's structure and ground state.", "Tm is calculated as trivalent, with its 4f electrons held in the core, so their moment and levels are left out. For the structure and ground state, its PAW file is pslibrary's, regenerated with an added f projector that was set by agreement with VASP."]}, "run_times": {"this_property": ["Our DFT code, r²SCAN single point with independent-particle optics (12 atoms, 320 k-points, 127 empty bands, k·p interpolation between the k-points): 34 s on 16 vCPUs (Intel Xeon)."]}}